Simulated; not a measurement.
{"formula": "HgIn2UI6", "space_group": "P1", "property": "altermagnetism and spin splitting", "method": {"name": "r²SCAN+U (U = 1 eV on uranium)", "program": "dft", "known_error": "Its classing of a given order agreed with a second analysis for all 137 antiferromagnets in our tests, so it is as sure as the calculated order and structure."}, "notes": ["These values belong to the calculated collinear order, which may well not be the real one, and another order would have others.", "The values leave out spin–orbit coupling.", "The remaining notes are on the crystal's structure and ground state.", "The moments on uranium are the spins alone, without the orbital moment, which opposes the spin and is usually as large or larger. The real moments on uranium, and their order, may be quite different, or they may vanish.", "An order of f orbitals can distort a crystal far more here than it really does.", "In our tests on UO₂, CeO₂ and CeF₃, the gap in r²SCAN+U was about 1 to 3 eV too narrow (against the measured gaps in Chen and Kaltsoyannis, J. Phys. Chem. C 126, 11426, 2022; Lukens et al., Chemical Science, 2023; and Itoh et al., Journal of Luminescence, 2009).", "r²SCAN+U can choose the wrong magnetic order, or give one to a crystal that really has none."], "caution": "The crystal's structure or ground state is in some doubt; see the notes after the results.", "values": {"is_altermagnet": false, "largest_spin_moment_within_a_sphere_μB": 2.07}, "structure": {"cell": {"a": 8.178, "b": 8.318, "c": 8.48, "alpha": 83.72, "beta": 62.64, "gamma": 63.08}, "sites": [["Hg", "1a", 0, 0, 0], ["In", "1a", 0.1695, 0.9992, 0.2882], ["In", "1a", 0.3566, 0.5805, 0.9539], ["U", "1a", 0.0786, 0.5061, 0.6156], ["I", "1a", 0.2899, 0.2637, 0.8253], ["I", "1a", 0.3339, 0.7084, 0.5506], ["I", "1a", 0.4168, 0.258, 0.2712], ["I", "1a", 0.727, 0.7407, 0.9559], ["I", "1a", 0.8461, 0.2836, 0.664], ["I", "1a", 0.8779, 0.7629, 0.4099]], "relaxed_in": "r²SCAN+U (U = 1 eV on uranium)", "starting_structure": "a calculated one from the Alexandria database"}, "ground_state": {"method": "r²SCAN+U", "program": "dft", "energy_above_hull_meV_per_atom": 79, "magnetic_order": "antiferromagnetic", "kind_of_order_is_decided_in_this_method": false}, "notes_on_the_results": {"notes": ["In the calculated order, spins are parallel out to 8.18 Å, and opposed in all of the U–U pairs at 8.32 Å and in none at 8.48 Å. The real crystal's pattern can be another.", "It isn't an altermagnet, since a translation takes one spin's atoms to the other's, which makes the two spins' bands the same at every k-point. None of the orders that were searched is one.", "The remaining notes are on the crystal's structure and ground state.", "The crystal's relaxation began in space group R3 with 10 atoms in the primitive cell, and didn't keep that symmetry.", "The magnetic order is undecided, since the lowest states are too close to rank with confidence.", "The ground state's band edges weren't searched for again with spin–orbit coupling, so its gap with that may be too wide."]}}